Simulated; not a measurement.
{"formula": "C9H6S2", "space_group": "P-1", "property": "effective masses", "method": {"name": "r²SCAN+rVV10 without spin–orbit coupling or phonons, as the bare bands' conductivity masses, averaged over each edge's carriers at 300 K", "program": "The DFT code and BoltzTraP2 26.3.1"}, "notes": ["A carrier's mass is the harmonic mean over directions.", "The distance to the next band is the least at one k-point, among the states within 0.1 eV of the edge.", "Coordinates of k are in the reciprocal axes of the conventional cell."], "caution": "The crystal's structure or ground state is in some doubt; see the notes after the results.", "values": {"electron_mass_mₑ": 3.6, "electron_masses_by_direction_mₑ": {"at 8° from [11−1]": 2.1, "at 13° from [1−10]": 3.4, "at 21° from c": 13}, "electron_density_of_states_mass_mₑ": 6.4, "effective_density_of_conduction_states_at_300_K_per_cm3": 4e+20, "conduction_bottom_at": "zone-boundary point k = (0, 0.5, 0)", "distance_to_the_next_conduction_band_eV": 0.22, "hole_mass_mₑ": 3.4, "hole_masses_by_direction_mₑ": {"at 16° from [01−1]": 1.7, "at 16° from [110]": 5.0, "at 21° from the normal to the bc plane": 10}, "hole_density_of_states_mass_mₑ": 4.4, "effective_density_of_valence_states_at_300_K_per_cm3": 2.3e+20, "valence_top_at": "zone-boundary point k = (0, 0.5, 0)", "distance_to_the_next_valence_band_eV": 0.07}, "structure": {"cell": {"a": 7.356, "b": 7.534, "c": 8.162, "alpha": 84.16, "beta": 67.63, "gamma": 65.37}, "sites": [["C", "2i", 0.2073, 0.0368, 0.2456], ["C", "2i", 0.2239, 0.8599, 0.3204], ["C", "2i", 0.2284, 0.055, 0.0677], ["C", "2i", 0.2477, 0.2527, 0.76], ["C", "2i", 0.2602, 0.6998, 0.2207], ["C", "2i", 0.2664, 0.8947, 0.9646], ["C", "2i", 0.2787, 0.0715, 0.6914], ["C", "2i", 0.281, 0.7179, 0.0453], ["C", "2i", 0.289, 0.9086, 0.7829], ["H", "2i", 0.1768, 0.1621, 0.3232], ["H", "2i", 0.208, 0.8452, 0.4581], ["H", "2i", 0.2712, 0.5629, 0.2819], ["H", "2i", 0.2989, 0.0677, 0.553], ["H", "2i", 0.3092, 0.5961, 0.9651], ["H", "2i", 0.317, 0.7776, 0.7148], ["S", "2i", 0.2065, 0.28, 0.9807], ["S", "2i", 0.2489, 0.4436, 0.637]], "relaxed_in": "r²SCAN+rVV10", "starting_structure": "a measured one from the Crystallography Open Database"}, "ground_state": {"method": "r²SCAN+rVV10", "program": "dft", "energy_above_hull_meV_per_atom": 180, "magnetic_order": "none"}, "notes_on_the_results": {"notes": ["The remaining notes are on the crystal's structure and ground state.", "In our tests on crystals of molecules, so narrow a gap in r²SCAN+rVV10 was typically 25 to 40% narrower than HSE06's, which may itself be too narrow."], "on_the_method": {"known_error": "We have no test on crystals of molecules or on bands as narrow as its electrons' and holes', whose masses depend strongly on the functional, and whose real carriers often hop as small polarons."}}, "run_times": {"this_property": ["r²SCAN+rVV10 single point with band energies, 6 runs (34 atoms, 3×3×3 k-mesh): from 6 s (bands at 1 k-point) to 20 s (bands at 320 k-points) on 16 vCPUs (AMD EPYC), summing to 80 s.", "BoltzTraP2, band interpolation and Boltzmann transport (34 atoms, 6 bands, 545 irreducible k-points): 8 s on 4 vCPUs (AMD EPYC).", "Together these used 22 vCPU-minutes."]}}